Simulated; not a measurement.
{"series": "on bare monoclinic ZrO₂(-111): first MCl₄ dissociates at its bond to Cl; and in this step the fragment gives Cl to the face", "what_changes": "the central atom M", "about": "These values are gathered from the members' own records, and the series may have further members that aren't given here. A pair of members is compared in the methods that have both. The methods disagree on it if two put it in opposite orders, each by more than any stated margin, and it's otherwise too close to tell if one is within that margin. Signs are counted likewise. A percentage is null where the mean size is within the margin. Agreement between methods doesn't show that they're right.", "quantities": [{"quantity": "the barrier from the lowest earlier minimum on the surface to the saddle, in eV", "methods_and_checks": ["Plane-wave PAW DFT on slabs in the DFT code, with no zero-point terms. A learned potential proposed the structures, r²SCAN+rVV10 converged them, and any other method is a single point on those. This sort of step hasn't been checked against measurements. Where 17 of our saddles' energies from the gas were set against experiments, mostly for small molecules on silicon and metals, r²SCAN+rVV10 was off by 0.38 eV on average (70% of their mean size), and too low in 16. On the same structures the error was 0.30 eV (55%) in rev-vdW-DF2, 0.28 eV (51%) in RPBE. RPBE has no dispersion term, so can put a state that dispersion binds, as it does a large adsorbed molecule, far too high. The methods' agreement is therefore also counted without it."], "members": [{"member": "Hf", "r²SCAN+rVV10": 0.74, "HSE06-D3(BJ)": 0.76, "rev-vdW-DF2": 0.73, "RPBE": 0.8, "ωB97M-V": 0.76}, {"member": "Ti", "r²SCAN+rVV10": 0.07, "HSE06-D3(BJ)": 0.07, "rev-vdW-DF2": 0.07, "RPBE": 0.08, "ωB97M-V": 0.07}], "agreement": {"margin": 0.03, "all methods but RPBE": {"on_each_member's_sign": {"agree": 2, "disagree": 0}, "on_each_pair's_order": {"agree": 1, "disagree": 0}}, "all methods": {"on_each_member's_sign": {"agree": 2, "disagree": 0}, "on_each_pair's_order": {"agree": 1, "disagree": 0}}, "HSE06-D3(BJ) against r²SCAN+rVV10": {"on_each_member's_sign": {"agree": 2, "disagree": 0}, "on_each_pair's_order": {"agree": 1, "disagree": 0}, "mean_difference": 0.01, "mean_absolute_difference_as_percent_of_the_mean_size": 2.5, "mean_absolute_difference_in_changes_between_members_as_percent_of_their_mean_size": 3.0}, "rev-vdW-DF2 against r²SCAN+rVV10": {"on_each_member's_sign": {"agree": 2, "disagree": 0}, "on_each_pair's_order": {"agree": 1, "disagree": 0}, "mean_difference": -0.005, "mean_absolute_difference_as_percent_of_the_mean_size": 1.2, "mean_absolute_difference_in_changes_between_members_as_percent_of_their_mean_size": 1.5}, "ωB97M-V against r²SCAN+rVV10": {"on_each_member's_sign": {"agree": 2, "disagree": 0}, "on_each_pair's_order": {"agree": 1, "disagree": 0}, "mean_difference": 0.01, "mean_absolute_difference_as_percent_of_the_mean_size": 2.5, "mean_absolute_difference_in_changes_between_members_as_percent_of_their_mean_size": 3.0}, "RPBE against r²SCAN+rVV10": {"on_each_member's_sign": {"agree": 2, "disagree": 0}, "on_each_pair's_order": {"agree": 1, "disagree": 0}, "mean_difference": 0.035, "mean_absolute_difference_as_percent_of_the_mean_size": 8.6, "mean_absolute_difference_in_changes_between_members_as_percent_of_their_mean_size": 7.5}}}, {"quantity": "the largest rise on the whole way from the reactants to the products, any desorption included, in eV", "methods_and_checks": ["Plane-wave PAW DFT on slabs in the DFT code, with no zero-point terms. A learned potential proposed the structures, r²SCAN+rVV10 converged them, and any other method is a single point on those. This sort of step hasn't been checked against measurements. Where 17 of our saddles' energies from the gas were set against experiments, mostly for small molecules on silicon and metals, r²SCAN+rVV10 was off by 0.38 eV on average (70% of their mean size), and too low in 16. On the same structures the error was 0.30 eV (55%) in rev-vdW-DF2, 0.28 eV (51%) in RPBE. RPBE has no dispersion term, so can put a state that dispersion binds, as it does a large adsorbed molecule, far too high. The methods' agreement is therefore also counted without it."], "members": [{"member": "Hf", "r²SCAN+rVV10": 0.74, "HSE06-D3(BJ)": 0.76, "rev-vdW-DF2": 0.73, "RPBE": 0.8, "ωB97M-V": 0.76}, {"member": "Ti", "r²SCAN+rVV10": 0.07, "HSE06-D3(BJ)": 0.07, "rev-vdW-DF2": 0.07, "RPBE": 0.08, "ωB97M-V": 0.07}], "agreement": {"margin": 0.03, "all methods but RPBE": {"on_each_member's_sign": {"agree": 2, "disagree": 0}, "on_each_pair's_order": {"agree": 1, "disagree": 0}}, "all methods": {"on_each_member's_sign": {"agree": 2, "disagree": 0}, "on_each_pair's_order": {"agree": 1, "disagree": 0}}, "HSE06-D3(BJ) against r²SCAN+rVV10": {"on_each_member's_sign": {"agree": 2, "disagree": 0}, "on_each_pair's_order": {"agree": 1, "disagree": 0}, "mean_difference": 0.01, "mean_absolute_difference_as_percent_of_the_mean_size": 2.5, "mean_absolute_difference_in_changes_between_members_as_percent_of_their_mean_size": 3.0}, "rev-vdW-DF2 against r²SCAN+rVV10": {"on_each_member's_sign": {"agree": 2, "disagree": 0}, "on_each_pair's_order": {"agree": 1, "disagree": 0}, "mean_difference": -0.005, "mean_absolute_difference_as_percent_of_the_mean_size": 1.2, "mean_absolute_difference_in_changes_between_members_as_percent_of_their_mean_size": 1.5}, "ωB97M-V against r²SCAN+rVV10": {"on_each_member's_sign": {"agree": 2, "disagree": 0}, "on_each_pair's_order": {"agree": 1, "disagree": 0}, "mean_difference": 0.01, "mean_absolute_difference_as_percent_of_the_mean_size": 2.5, "mean_absolute_difference_in_changes_between_members_as_percent_of_their_mean_size": 3.0}, "RPBE against r²SCAN+rVV10": {"on_each_member's_sign": {"agree": 2, "disagree": 0}, "on_each_pair's_order": {"agree": 1, "disagree": 0}, "mean_difference": 0.035, "mean_absolute_difference_as_percent_of_the_mean_size": 8.6, "mean_absolute_difference_in_changes_between_members_as_percent_of_their_mean_size": 7.5}}}, {"quantity": "the reaction energy, in eV", "methods_and_checks": ["Plane-wave PAW DFT on slabs in the DFT code, with no zero-point terms. A learned potential proposed the structures, r²SCAN+rVV10 converged them, and any other method is a single point on those. This sort of step hasn't been checked against measurements. Where 17 of our saddles' energies from the gas were set against experiments, mostly for small molecules on silicon and metals, r²SCAN+rVV10 was off by 0.38 eV on average (70% of their mean size), and too low in 16. On the same structures the error was 0.30 eV (55%) in rev-vdW-DF2, 0.28 eV (51%) in RPBE. RPBE has no dispersion term, so can put a state that dispersion binds, as it does a large adsorbed molecule, far too high. The methods' agreement is therefore also counted without it."], "members": [{"member": "Hf", "r²SCAN+rVV10": 0.45, "HSE06-D3(BJ)": 0.37, "rev-vdW-DF2": 0.49, "RPBE": 0.62, "ωB97M-V": 0.46}, {"member": "Ti", "r²SCAN+rVV10": -0.11, "HSE06-D3(BJ)": -0.16, "rev-vdW-DF2": -0.08, "RPBE": -0.05, "ωB97M-V": -0.16}], "agreement": {"margin": 0.03, "all methods but RPBE": {"on_each_member's_sign": {"agree": 2, "disagree": 0}, "on_each_pair's_order": {"agree": 1, "disagree": 0}}, "all methods": {"on_each_member's_sign": {"agree": 2, "disagree": 0}, "on_each_pair's_order": {"agree": 1, "disagree": 0}}, "HSE06-D3(BJ) against r²SCAN+rVV10": {"on_each_member's_sign": {"agree": 2, "disagree": 0}, "on_each_pair's_order": {"agree": 1, "disagree": 0}, "mean_difference": -0.065, "mean_absolute_difference_as_percent_of_the_mean_size": 23.2, "mean_absolute_difference_in_changes_between_members_as_percent_of_their_mean_size": 5.4}, "rev-vdW-DF2 against r²SCAN+rVV10": {"on_each_member's_sign": {"agree": 2, "disagree": 0}, "on_each_pair's_order": {"agree": 1, "disagree": 0}, "mean_difference": 0.035, "mean_absolute_difference_as_percent_of_the_mean_size": 12.5, "mean_absolute_difference_in_changes_between_members_as_percent_of_their_mean_size": 1.8}, "ωB97M-V against r²SCAN+rVV10": {"on_each_member's_sign": {"agree": 2, "disagree": 0}, "on_each_pair's_order": {"agree": 1, "disagree": 0}, "mean_difference": -0.02, "mean_absolute_difference_as_percent_of_the_mean_size": 10.7, "mean_absolute_difference_in_changes_between_members_as_percent_of_their_mean_size": 10.7}, "RPBE against r²SCAN+rVV10": {"on_each_member's_sign": {"agree": 2, "disagree": 0}, "on_each_pair's_order": {"agree": 1, "disagree": 0}, "mean_difference": 0.115, "mean_absolute_difference_as_percent_of_the_mean_size": 41.1, "mean_absolute_difference_in_changes_between_members_as_percent_of_their_mean_size": 19.6}}}]}